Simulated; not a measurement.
{"formula": "KTl3(SeO3)2", "space_group": "C2/m", "property": "spin–orbit splittings at the band edges", "method": {"name": "r²SCAN with spin–orbit coupling", "program": "dft", "known_error": "In our tests on 11 semiconductors with no atom heavier than tellurium, r²SCAN's split-off energies were typically 5% under the measured ones (in Carrier and Wei, arXiv:cond-mat/0403409), while its gaps are usually too narrow, and its spin splittings have had only one test against measurement (Sakano et al., arXiv:1205.3005)."}, "notes": ["The bands, and so the gap, were made self-consistent with spin–orbit coupling, with no atom moved.", "The crystal has an inversion, which with time reversal keeps every level twofold, so no band's spins are split.", "Coordinates of k are in the reciprocal axes of the conventional cell.", "The remaining notes are on the crystal's structure and ground state.", "The gap in r²SCAN is typically 20 to 30% too narrow, by our tests.", "With spin–orbit coupling a gap in r²SCAN is usually too narrow, so it needn't be nearer the real one than the gap without."], "values": {"r²SCAN_gap_without_the_coupling_eV": 3.09, "r²SCAN_gap_with_the_coupling_eV": 2.9, "valence_top_at": "zone-boundary point k = (1, 0, 0)", "conduction_bottom_at": "near k = (0.62, 0.18, −0.02)", "valence_spin_splitting_meV": 0, "valence_spin_splitting_coefficient_α_eV_Å": 0, "conduction_spin_splitting_meV": 0, "conduction_spin_splitting_coefficient_α_eV_Å": 0}, "structure": {"cell": {"a": 11.19, "b": 5.934, "c": 7.308, "beta": 101.67}, "sites": [["K", "2a", 0, 0, 0], ["Tl", "2c", 0, 0, 0.5], ["Tl", "4i", 0.3284, 0, 0.3479], ["Se", "4i", 0.3361, 0, 0.8418], ["O", "4i", 0.1835, 0, 0.8223], ["O", "8j", 0.1388, 0.2742, 0.2911]], "relaxed_in": "r²SCAN", "starting_structure": "a calculated one, made by putting other elements into a structure from the Materials Project or the Crystallography Open Database and relaxing it with the learned potential PET-OMat"}, "ground_state": {"method": "r²SCAN", "program": "dft", "energy_above_hull_meV_per_atom": 12, "magnetic_order": "none"}, "notes_on_the_results": {"notes": ["Without the coupling, neither edge is a threefold level that lies clear of the other bands, so no split-off energy is given."]}, "run_times": {"this_property": ["r²SCAN+SOC single point with band energies (12 atoms, 48 k-points, with a search for the band edges over many further k-points): 16 s on 16 vCPUs (Intel Xeon)."]}}